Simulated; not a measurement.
{"formula": "SrCaInGa", "space_group": "F-43m", "property": "relaxed structure and formation energy", "method": {"name": "r²SCAN", "program": "dft", "known_error": "On alloys and other crystals with few anions or none in our tests, it missed measured formation enthalpies by 0.05 eV per atom and volumes by 1.5% on average. Its competing phases and elements may have used any of our builds. Put on one zero, their energies agreed within 0.13 meV per atom in nine of ten, but about one magnetic run in fifty ended in another state."}, "notes": ["A learned potential took the relaxation's first steps, and DFT finished it. No distortion of lower symmetry was looked for, except any that an order of spins or orbitals brings, so the crystal may be unstable against one.", "The hull is built from a list of measured and predicted phases of these elements, in the same method. Most of those were relaxed by a learned potential and then loosely by DFT, which in a few left the potential's cell as it was.", "The states at the Fermi level are averaged over about 0.1 eV.", "The formation energy is relative to fcc Sr (ferromagnetic in r²SCAN, unlike the real metal; the moments lower that metal by about 8 meV per Sr atom), fcc Ca, tetragonal In and α-Ga.", "Our list of phases has no other structure of this formula, so none was compared."], "structure": {"cell": {"a": 7.735}, "sites": [["Sr", "4a", 0, 0, 0], ["Ca", "4b", 0.5, 0.5, 0.5], ["In", "4c", 0.25, 0.25, 0.25], ["Ga", "4d", 0.75, 0.75, 0.75]], "relaxed_in": "r²SCAN", "before_relaxation": {"source": "a calculated one from the Alexandria database", "space_group": "F-43m", "cell": {"a": 7.772}, "sites": [["Sr", "4a", 0, 0, 0], ["Ca", "4b", 0.5, 0.5, 0.5], ["In", "4c", 0.25, 0.25, 0.25], ["Ga", "4d", 0.75, 0.75, 0.75]]}}, "values": {"formation_energy_eV_per_atom": -0.47, "energy_above_hull_meV_per_atom": 80, "cohesive_energy_eV_per_atom": 2.75, "band_gap_eV": 0.0, "states_at_fermi_level_per_eV_per_atom": 0.47, "unenhanced_sommerfeld_coefficient_mJ_per_K2_per_mol_of_atoms": 1.11, "density_g_per_cm3": 4.48, "volume_Å3_per_atom": 28.93, "magnetic_order": "none", "dimensions_of_bonding": 3, "is_polar": false, "nearest_neighbours_Å": {"Ca–Ga": 3.35, "Sr–In": 3.35}, "neighbours": {"Sr": "4 In at 3.35 Å, 4 Ga at 3.35 Å and 6 Ca at 3.87 Å", "Ca": "4 Ga at 3.35 Å, 4 In at 3.35 Å and 6 Sr at 3.87 Å", "In": "4 Sr at 3.35 Å and 4 Ca at 3.35 Å", "Ga": "4 Ca at 3.35 Å and 4 Sr at 3.35 Å"}, "shortest_distances_of_other_pairs_Å": {"In–Ga": 3.87}, "lowest_mixture_of_other_formulas": [{"formula": "SrIn", "space_group": "Fdd2", "share_of_atoms": 0.444, "formation_energy_eV_per_atom": -0.564, "structure_is_from": "the Materials Project"}, {"formula": "Ca8Ga7", "space_group": "P2_13", "share_of_atoms": 0.417, "formation_energy_eV_per_atom": -0.519, "structure_is_by_analogy": true}, {"formula": "SrGa2", "space_group": "P6/mmm", "share_of_atoms": 0.083, "formation_energy_eV_per_atom": -0.602, "structure_is_from": "the Materials Project"}, {"formula": "CaIn", "space_group": "I4/mmm", "share_of_atoms": 0.056, "formation_energy_eV_per_atom": -0.586, "structure_is_from": "the Materials Project"}], "energy_above_that_mixture_meV_per_atom": 80}, "notes_on_the_results": {"notes": ["No lower state came from starting with parallel or opposed spins."]}, "run_times": {"relaxation_and_ground_state": ["The learned potential PET-MAD, first guess at the structure, which DFT may not use (4 atoms): 6 s on 4 vCPUs (AMD EPYC).", "r²SCAN single point, 8 runs: from 5 s (4 atoms, 5×5×5 k-mesh, spin-polarised) to 21 s (8 atoms, 216 k-points, spin-polarised, light settings) on 4 vCPUs (Intel Xeon), summing to 81 s.", "r²SCAN relaxation, 2 runs (4 atoms, 4 steps): 7 s (7×7×7 k-mesh) and 29 s (12×12×12 k-mesh) on 4 vCPUs (Intel Xeon).", "r²SCAN single point with band energies (4 atoms, 7×7×7 k-mesh, bands at 72 k-points): 8 s on 4 vCPUs (Intel Xeon).", "Together these used 8.7 vCPU-minutes."]}}